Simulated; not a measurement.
{"title": "On bare hexagonal La₂O₃(0001), one La atom takes 3 Cl and then 1 PEt₃", "sort": "ligand addition", "process": "A model of a step in thermal atomic layer etching. Materials and reagents are varied systematically, so this pair needn't be a known or workable etch.", "surface": "bare hexagonal La₂O₃(0001). The reacting atom is one of the top La atoms, chosen for its low coordination. It starts with 6 O as neighbours.", "notation": "Each energy is that of its equation's right side less the left, so it's negative where energy is released. What isn't in square brackets is a gas. PEt₃ is triethylphosphine.", "series": [{"series": "On oxides, a metal atom takes 3 Cl and then 1 PEt₃", "what_changes": "the surface", "here": "bare hexagonal La₂O₃(0001)"}, {"series": "On bare hexagonal La₂O₃(0001), one La atom takes 3 Cl and then 1 of a neutral base", "what_changes": "the ligand", "here": "PEt₃"}, {"series": "On bare hexagonal La₂O₃(0001), one La atom takes 3 Cl and then one PEt₃ after another", "what_changes": "their number", "here": 1}], "method": {"slab": "The slab was cut from the bulk crystal, with 2 layers of five planes, of which the lowest is held. Its back is bare and relaxed. For this record DFT relaxed all but the 45 held atoms of the slab's 90 (La₃₆O₅₄), in a periodic cell of 11.79 by 11.79 Å at 120° (1.20 nm²) that is 30 Å high.", "dft": "Plane-wave PAW DFT in our DFT code, with a cutoff of 570 eV (around which the plane waves fade out), a 2×2 mesh of k-points shifted from Γ by 0.5 and 0.5 of a step, Gaussian smearing of 0.02 eV and a dipole correction. Each gas is one molecule in a box, at the same cutoff. Structures were converged on r²SCAN+rVV10's own forces, to 0.03 eV/Å unless a doubt says otherwise, by our optimiser, in which a learned potential only chooses the next point. Each energy is then a single point with a search for lower electronic states, magnetic ones included. The values in HSE06-D3(BJ), rev-vdW-DF2, RPBE and ωB97M-V are such single points on r²SCAN+rVV10's structures, and not those methods' own minima or saddles. RPBE has no dispersion term, so can put a state that dispersion binds, as it does a large adsorbed molecule, far too high.", "search": "Each changed surface was searched with the potential PET-MAD-S 1.6, learned from r²SCAN without spin, with D3(BJ) added, in 480 to 960 relaxations from random starts, short hot dynamics, ligands placed anew, hops of anions and hops of protons. Only forms in which every ligand is whole and bonded to the reacting atom, and no other metal atom has moved by over 1.6 Å, were counted. Those counts include a deeper search, from new starts and with more moves of anions, for the surface with 3 Cl on its La atom and 3 H on its O atoms, the surface with 3 Cl and 1 PEt₃ on its La atom and 3 H on its O atoms and the surface without its La atom and with 3 H in its place. Some of its starts had the Cl and OH where other ligands' searches had put them. The vacancy was also searched without the limit on moves, which gained 0.1 eV at most. More starts were then made from these states' forms and their relatives' (with other ligands, or more or fewer, on this slab or a like one), and most were first relaxed and ranked with a second learned potential. Such a start led DFT to the given form of [the surface with 3 Cl and 1 PEt₃ on its La atom and 3 H on its O atoms]. This record's counts and times leave out that ranking, and the starts that weren't kept. Molecules' shapes and spins were searched with the learned potential OrbMol-v2. DFT relaxed the lowest one or few of each, and its own lowest is given. A lower form may exist.", "crystal": "The bulk crystal is La₂O₃ in the space group P-3m1, relaxed in r²SCAN+rVV10, with a 6×6×3 mesh of k-points."}, "known_errors": ["This sort of step hasn't been checked against measurements on surfaces.", "A search with twice the effort and another seed led DFT to a form of one of the changed surfaces over 0.1 eV lower in 11 of 46 repeated cases (by up to 1.33 eV). Those repeats were made without any deeper search. On halides, slabs with 1.5 to 2.1 times the atoms changed 12 cases' energies by 0.076 eV on average (2.1% of their mean size), and by at most 0.22. VASP, on the same structures and where it found the same total moments, changed 26 cases' energies by 0.035 eV on average (1.3% of their mean size), and by at most 0.18. A finer k-mesh changed 24 cases' energies by 0.007 eV on average (0.2% of their mean size), and by at most 0.08.", "With two or more ligands on the atom, one search alone can miss a far lower form. ", "Molecules and crystals passed our check of the changes between like cases, against measured or tabulated enthalpies, which include the vibrations that these energies lack. r²SCAN+rVV10's mean errors, with their shares of the enthalpies' mean size, were 0.17 eV (5%) for 19 sublimations of halides, 0.10 eV (9%) for 13 gaseous dimers and adducts, 0.31 eV (33%) for 9 gas reactions that each exchange two to four F for Cl (half of it from InF₃ alone) and 0.33 eV (35%) for 4 reactions that form gaseous acetylacetonates. In the first two groups its values mostly lie above the enthalpies. On r²SCAN+rVV10's structures the four shares were 4, 8, 50 and 52% in HSE06-D3(BJ); 11, 10, 39 and 46% in rev-vdW-DF2; 43, 42, 41 and 53% in RPBE; 4, 5, 35 and 24% in ωB97M-V.", "Energies are electronic ones, extrapolated to no smearing, with no zero-point, thermal or entropy terms and no spin–orbit coupling. They hold for this slab and coverage, and the slab's size wasn't varied for this case.", "These are differences between minima. No barrier was calculated, nor any decomposition of the ligands, and each gas is the one written molecule, though some would condense or form larger ones."], "values": [{"quantity": "energy to take up the last ligand", "definition": "[the surface with 3 Cl on its La atom and 3 H on its O atoms] + PEt₃ → [the surface with 3 Cl and 1 PEt₃ on its La atom and 3 H on its O atoms]", "eV": {"r²SCAN+rVV10": -0.8, "HSE06-D3(BJ)": -0.93, "rev-vdW-DF2": -0.69, "RPBE": 0.28, "ωB97M-V": -0.76}, "agreement": "The 4 methods with dispersion agree on the sign, and span 0.24 eV, or 30% of r²SCAN+rVV10's value. RPBE, without dispersion, has the opposite sign to r²SCAN+rVV10."}, {"quantity": "energy for the atom to leave with its ligands", "definition": "[the surface with 3 Cl and 1 PEt₃ on its La atom and 3 H on its O atoms] → [the surface without its La atom and with 3 H in its place] + LaCl₃(PEt₃)", "eV": {"r²SCAN+rVV10": 4.91, "HSE06-D3(BJ)": 5.44, "rev-vdW-DF2": 4.23, "RPBE": 1.43, "ωB97M-V": 5.07}, "agreement": "The 4 methods with dispersion agree on the sign, and span 1.21 eV, or 25% of r²SCAN+rVV10's value. RPBE, without dispersion, has the same sign as r²SCAN+rVV10."}, {"quantity": "energy of the whole removal from this site", "definition": "[the starting surface] + 3 HCl + PEt₃ → [the surface without its La atom and with 3 H in its place] + LaCl₃(PEt₃)", "eV": {"r²SCAN+rVV10": -2.37, "HSE06-D3(BJ)": -2.42, "rev-vdW-DF2": -2.14, "RPBE": -2.54, "ωB97M-V": -2.26}, "agreement": "The 4 methods with dispersion agree on the sign, and span 0.28 eV, or 12% of r²SCAN+rVV10's value. RPBE, without dispersion, has the same sign as r²SCAN+rVV10."}, {"quantity": "energy of the whole removal from the bulk crystal", "definition": "[one La atom's share of the bulk crystal] + 3 HCl + PEt₃ → LaCl₃(PEt₃) + 1.5 H₂O", "eV": {"r²SCAN+rVV10": -0.84, "HSE06-D3(BJ)": -0.85, "rev-vdW-DF2": -0.75, "RPBE": -1.44, "ωB97M-V": -0.69}, "agreement": "The 4 methods with dispersion agree on the sign, and span 0.16 eV, or 19% of r²SCAN+rVV10's value. RPBE, without dispersion, has the same sign as r²SCAN+rVV10."}], "notes": ["In the search for the surface with 3 Cl on its La atom and 3 H on its O atoms, the learned potential met a form 0.15 eV below its own lowest, in which a ligand was no longer bonded to the reacting atom, and which DFT didn't calculate. That form was passed over, so the state may be metastable.", "With 3 Cl, 1 of the surface's own O has changed site. That state's energy includes this, on which the methods can differ much.", "In the search for the surface with 3 Cl and 1 PEt₃ on its La atom and 3 H on its O atoms, the learned potential met a form 0.14 eV below the given one, in which a ligand was no longer bonded to the reacting atom, and which DFT didn't calculate. That form was passed over, so the state may be metastable."], "states": {"about": "All of these are r²SCAN+rVV10's, unless a key names another method. An atom's number is its place in the cell, and a bonded neighbour is any atom within about 1.3 times the sum of the covalent radii. A slab's gap and edges are those of the whole thin slab at its k-points, surface states and underside included, so they aren't the material's own. Those points omit Γ, so they can overstate even the slab's gap, and serve only to compare states. Where a molecule has no bound empty level, its LUMO is a state of its box. The dipole is the whole cell's, and is positive where its positive end is on top. Numbers differ from state to state. Positions are those of the reacting atom, its ligands and their bonded neighbours, or of the atoms around a vacancy, with the vacuum along +z.", "each": [{"state": "the starting surface", "formula": "La₃₆O₅₄", "bonded_neighbours_Å": {"La78": "O87 2.35, O90 2.35, O86 2.35, O69 2.72, O70 2.72, O72 2.72"}, "bonds_that_tie_it_to_the_surface_Å": {"La78": [2.35, 2.35, 2.35, 2.72, 2.72, 2.72]}, "bader_charges_e": {"La78": 2.09}, "gap_eV": {"r²SCAN+rVV10": 4.45, "HSE06-D3(BJ)": 5.39}, "band_edges_from_the_vacuum_eV": {"r²SCAN+rVV10": {"highest_filled": -5.74, "lowest_empty": -1.29}, "HSE06-D3(BJ)": {"highest_filled": -6.37, "lowest_empty": -0.98}}, "dipole_e_Å": 0.01, "positions_Å": "O69 0.00 6.80 14.16; O70 1.96 10.20 14.16; O72 3.92 6.80 14.16; La78 1.96 7.94 15.67; O86 1.96 5.67 16.27; O87 0.00 9.07 16.27; O90 3.92 9.07 16.27"}, {"state": "the surface with 3 Cl on its La atom and 3 H on its O atoms", "formula": "La₃₆H₃O₅₄Cl₃", "other_starts_relaxed_by_dft_lie_higher_by_eV": [0.1, 0.12, 0.2, 0.24, 0.24, 0.32], "bonded_neighbours_Å": {"La78": "O86 2.33, O72 2.35, O69 2.46, O87 2.63, O70 2.98, Cl96 3.00, Cl92 3.13, Cl94 3.20", "H91": "O87 0.96", "H93": "O90 0.96", "H95": "O88 0.97"}, "bonds_that_tie_it_to_the_surface_Å": {"La78": [2.33, 2.35, 2.46, 2.63, 2.98]}, "ligands'_bonds_to_metal_atoms_Å": ["Cl: Cl92–La74 2.87, Cl92–La75 3.14, Cl92–La78 3.13", "Cl: Cl94–La77 2.92, Cl94–La78 3.20, Cl94–La81 3.02", "Cl: Cl96–La78 3.00, Cl96–La79 2.93"], "rise_from_its_starting_place_Å": 0.26, "bader_charges_e": {"La78": 2.12, "Cl92": -0.77, "Cl94": -0.77, "Cl96": -0.78, "sum over the ligands": -2.33}, "gap_eV": {"r²SCAN+rVV10": 4.1, "HSE06-D3(BJ)": 5.15}, "dipole_e_Å": -0.53}, {"state": "the surface with 3 Cl and 1 PEt₃ on its La atom and 3 H on its O atoms", "formula": "La₃₆PC₆H₁₈O₅₄Cl₃", "other_starts_relaxed_by_dft_lie_higher_by_eV": [0.2, 0.27, 0.35], "bonded_neighbours_Å": {"La78": "O87 2.31, O90 2.35, O86 2.37, Cl95 2.98, Cl94 3.02, Cl96 3.36, P97 3.27", "H91": "O72 1.00, La81 2.66, La63 2.66", "H92": "O70 1.00, La63 2.66", "H93": "O89 0.97"}, "bonds_that_tie_it_to_the_surface_Å": {"La78": [2.31, 2.35, 2.37]}, "ligands'_bonds_to_metal_atoms_Å": ["Cl: Cl94–La77 2.92, Cl94–La78 3.02", "Cl: Cl95–La74 3.01, Cl95–La75 3.08, Cl95–La78 2.98", "Cl: Cl96–La78 3.36, Cl96–La79 3.02, Cl96–La81 2.99", "PEt₃: P97–La78 3.27"], "rise_from_its_starting_place_Å": 1.17, "bader_charges_e": {"La78": 2.1, "Cl94": -0.77, "Cl95": -0.77, "Cl96": -0.79, "P97": 1.5, "sum over the ligands": -2.29}, "gap_eV": {"r²SCAN+rVV10": 4.11, "HSE06-D3(BJ)": 5.03}, "band_edges_from_the_vacuum_eV": {"r²SCAN+rVV10": {"highest_filled": -5.76, "lowest_empty": -1.65}, "HSE06-D3(BJ)": {"highest_filled": -6.29, "lowest_empty": -1.26}}, "dipole_e_Å": -0.18, "positions_Å": "La63 3.96 9.08 12.69; O70 1.81 10.44 14.05; O72 4.28 6.59 14.20; La74 0.00 4.48 15.69; La75 -1.78 7.89 15.72; La77 3.87 4.43 15.74; La78 2.01 7.80 16.83; La79 4.01 11.33 15.78; La81 6.09 8.02 15.69; O86 1.96 5.77 15.61; O87 0.20 9.08 16.21; O89 6.09 5.64 16.62; O90 3.44 8.81 15.26; H91 3.75 7.29 14.66; H92 2.22 9.71 14.60; H93 5.72 5.70 17.52; Cl94 3.58 5.71 18.35; Cl95 -0.35 6.39 17.99; Cl96 4.74 9.39 17.97; P97 1.50 9.43 19.61; C98 -0.26 9.65 20.13; C99 -1.05 10.52 19.16; C100 2.18 11.14 19.77; C101 1.77 11.95 20.99; C102 2.24 8.58 21.07; C103 1.65 7.19 21.31; H104 -0.29 10.06 21.14; H105 -0.70 8.65 20.17; H106 -2.08 10.68 19.51; H107 -1.11 10.04 18.18; H108 -0.61 11.51 19.03; H109 1.93 11.68 18.85; H110 3.27 11.01 19.74; H111 2.00 11.43 21.92; H112 0.71 12.19 20.99; H113 2.32 12.90 21.02; H114 2.13 9.20 21.96; H115 3.31 8.50 20.85; H116 0.59 7.24 21.59; H117 1.73 6.56 20.43; H118 2.18 6.69 22.12"}, {"state": "PEt₃", "formula": "PC₆H₁₅", "other_starts_relaxed_by_dft_lie_higher_by_eV": [0.1], "bader_charges_e": {"P1": 1.51}}, {"state": "the surface without its La atom and with 3 H in its place", "formula": "La₃₅H₃O₅₄", "other_starts_relaxed_by_dft_lie_higher_by_eV": [0.25, 0.39, 0.44], "bonded_neighbours_Å": {"H90": "O85 0.96", "H91": "O86 0.96", "H92": "O89 0.96", "O85": "H90 0.96, La77 2.44, La74 2.44", "O86": "H91 0.96, La76 2.44, La75 2.45", "O89": "H92 0.96, La78 2.44, La80 2.45", "O70": "La61 2.47, La78 2.58, La76 2.59, La63 2.83, La60 2.84", "O72": "La62 2.45, La80 2.49, La77 2.66, La63 2.74, La59 2.90", "O69": "La56 2.45, La75 2.50, La74 2.65, La60 2.75, La59 2.90"}, "gap_eV": {"r²SCAN+rVV10": 4.36, "HSE06-D3(BJ)": 5.16}, "dipole_e_Å": 0.13, "positions_Å": "O69 -0.36 6.74 14.15; O70 1.97 10.51 14.17; O72 4.28 6.75 14.15; O85 1.96 5.69 15.98; O86 -0.29 9.24 16.77; O89 4.24 9.26 16.80; H90 1.97 6.66 15.94; H91 0.30 8.89 17.44; H92 3.72 8.95 17.55"}, {"state": "LaCl₃(PEt₃)", "formula": "LaPC₆H₁₅Cl₃", "other_starts_relaxed_by_dft_lie_higher_by_eV": [0.09], "bonded_neighbours_Å": {"La1": "Cl3 2.62, Cl2 2.62, Cl4 2.62, P5 3.01"}, "bader_charges_e": {"La1": 2.0, "Cl2": -0.72, "Cl3": -0.72, "Cl4": -0.72, "P5": 1.54}, "homo_lumo_gap_eV": {"r²SCAN+rVV10": 4.62, "HSE06-D3(BJ)": 5.71}, "positions_Å": "La1 8.35 10.90 11.26; Cl2 10.45 10.44 12.76; Cl3 6.43 9.12 11.22; Cl4 8.41 12.78 9.43; P5 9.73 9.25 9.16; C6 10.64 7.80 9.80; C7 9.74 6.82 10.55; C8 8.56 8.57 7.91; C9 9.16 7.67 6.84; C10 10.97 10.17 8.18; C11 11.97 10.92 9.05; H12 11.41 8.20 10.48; H13 11.17 7.31 8.97; H14 10.33 5.99 10.95; H15 9.24 7.30 11.38; H16 8.98 6.40 9.90; H17 7.78 8.06 8.47; H18 8.07 9.45 7.46; H19 9.92 8.19 6.25; H20 8.38 7.34 6.15; H21 9.61 6.78 7.27; H22 11.49 9.47 7.51; H23 10.42 10.87 7.55; H24 11.47 11.67 9.66; H25 12.51 10.25 9.72; H26 12.71 11.44 8.43"}, {"state": "HCl", "formula": "HCl", "bonded_neighbours_Å": {"H1": "Cl2 1.28"}, "bader_charges_e": {"H1": 0.29, "Cl2": -0.29}}, {"state": "H₂O", "formula": "H₂O", "bonded_neighbours_Å": {"H1": "O2 0.96"}, "bader_charges_e": {"H1": 0.57, "O2": -1.14}}]}, "run_times": ["r²SCAN+rVV10 relaxation in our DFT code, with the learned potential PET-MAD choosing the steps, 21 runs (90 to 118 atoms): 78 to 392 s each on 16 vCPUs (AMD EPYC, Intel Xeon, Intel Xeon 6975P-C).", "r²SCAN+rVV10 single point in our DFT code, with a search for lower electronic states, 21 runs (90 to 118 atoms): 146 to 502 s each on 16 vCPUs (AMD EPYC, AMD EPYC 9755, Intel Xeon).", "search for low forms with the learned potential PET-MAD and D3(BJ), 22 runs (90 to 118 atoms): 793 to 4,721 s each on 16 vCPUs (AMD EPYC, Intel Xeon).", "search for low forms with the learned potential PET-MAD and D3(BJ) (90 atoms): 1,950 s on 32 vCPUs (AMD EPYC).", "rev-vdW-DF2 single point in our DFT code, with a search for lower electronic states, 5 runs (90 to 118 atoms): 117 to 400 s each on 16 vCPUs (AMD EPYC, AMD EPYC 9755).", "RPBE single point in our DFT code, with a search for lower electronic states, 5 runs (90 to 118 atoms): 108 to 336 s each on 16 vCPUs (AMD EPYC, AMD EPYC 9755).", "HSE06-D3(BJ) single point in our DFT code, with a search for lower electronic states, 3 runs (90 to 92 atoms): 26 to 36 s each on one H200.", "ωB97M-V single point in our DFT code, with a search for lower electronic states, 2 runs (90 to 92 atoms): 84 to 90 s each on one H200.", "a run of our DFT code that needed more memory, 3 runs (92 to 96 atoms): 259 to 2,045 s each on 16 vCPUs (AMD EPYC, Intel Xeon).", "HSE06-D3(BJ) single point in our DFT code, with a search for lower electronic states (96 atoms): 1,262 s on 32 vCPUs (AMD EPYC 9755).", "ωB97M-V single point in our DFT code, with a search for lower electronic states (96 atoms): 1,636 s on 32 vCPUs (AMD EPYC).", "HSE06-D3(BJ) single point in our DFT code, with a search for lower electronic states (118 atoms): 37 s on one H100.", "ωB97M-V single point in our DFT code, with a search for lower electronic states, 2 runs (92 to 118 atoms): 91 to 96 s each on one H100.", "search for a molecule's low forms with the learned potential OrbMol-v2, 4 runs (2 to 26 atoms): 8 to 93 s each on 8 vCPUs (AMD EPYC, Intel Xeon).", "r²SCAN+rVV10 relaxation of a molecule in our DFT code, with the learned potential OrbMol-v2 choosing the steps, 6 runs (2 to 26 atoms): 13 to 54 s each on 16 vCPUs (AMD EPYC).", "r²SCAN+rVV10 single point of a molecule in our DFT code, with a search for lower electronic states, 4 runs (2 to 22 atoms): 32 to 63 s each on 8 vCPUs (AMD EPYC).", "rev-vdW-DF2 single point of a molecule in our DFT code, with a search for lower electronic states, 3 runs (2 to 22 atoms): 18 to 40 s each on 8 vCPUs (AMD EPYC).", "RPBE single point of a molecule in our DFT code, with a search for lower electronic states, 3 runs (2 to 22 atoms): 9 to 18 s each on 8 vCPUs (AMD EPYC).", "HSE06-D3(BJ) single point of a molecule in our DFT code, with a search for lower electronic states, 2 runs (22 to 26 atoms): 12 to 15 s each on one H200.", "ωB97M-V single point of a molecule in our DFT code, with a search for lower electronic states, 2 runs (22 to 26 atoms): 21 to 33 s each on one H200.", "r²SCAN+rVV10 single point of a molecule in our DFT code, with a search for lower electronic states, 2 runs (26 atoms): 51 to 61 s each on 16 vCPUs (AMD EPYC).", "rev-vdW-DF2 single point of a molecule in our DFT code, with a search for lower electronic states (26 atoms): 34 s on 16 vCPUs (AMD EPYC).", "RPBE single point of a molecule in our DFT code, with a search for lower electronic states (26 atoms): 21 s on 16 vCPUs (AMD EPYC).", "HSE06-D3(BJ) single point of a molecule in our DFT code, with a search for lower electronic states, 2 runs (2 to 3 atoms): 17 to 20 s each on 8 vCPUs (AMD EPYC).", "ωB97M-V single point of a molecule in our DFT code, with a search for lower electronic states, 2 runs (2 to 3 atoms): 60 to 66 s each on 8 vCPUs (AMD EPYC).", "r²SCAN+rVV10 single point of the bulk crystal in our DFT code, with a search for lower electronic states (5 atoms): 5 s on 16 vCPUs (AMD EPYC).", "rev-vdW-DF2 single point of the bulk crystal in our DFT code, with a search for lower electronic states (5 atoms): 4 s on 16 vCPUs (AMD EPYC).", "RPBE single point of the bulk crystal in our DFT code, with a search for lower electronic states (5 atoms): 5 s on 16 vCPUs (AMD EPYC).", "HSE06-D3(BJ) single point of the bulk crystal in our DFT code, with a search for lower electronic states (5 atoms): 13 s on one H200.", "ωB97M-V single point of the bulk crystal in our DFT code, with a search for lower electronic states (5 atoms): 15 s on one H200."]}